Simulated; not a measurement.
{"series": "Selective deposition: a molecule's loss from a layer of Si(nPr)(OMe)₃ [trimethoxy(propyl)silane] on amorphous SiO₂ with 4.1 OH per nm², by each co-reactant", "what_changes": "the co-reactant", "about": "These values are gathered from the members' own records, and the series may have further members that aren't given here. A pair of members is compared in the methods that have both. The methods disagree on it if two put it in opposite orders, each by more than any stated margin, and it's otherwise too close to tell if one is within that margin. Signs are counted likewise. A percentage is null where the mean size is within the margin. Agreement between methods doesn't show that they're right.", "quantities": [{"quantity": "the energy of the fastest reaction's top, from the reactants, in eV", "methods_and_checks": ["Each member is the first loss from one small, full layer, of a molecule from its better-held half (or of the nearest pairs, for a disulfide). A molecule's going back as it came is left out of the losses by heat. Which sorts were searched depends on what lies near those molecules, such as a proton of the face's, so a difference between members may be their packings' doing. A lower path, or another reaction altogether, may exist. Plane-wave PAW DFT on slabs in the DFT code. Learned potentials proposed the structures, r²SCAN+rVV10 converged them, and any other method is a single point on those. Energies have no zero-point terms. The fastest of the searched reactions is taken for each member, by transition-state theory at 250 °C and 10 Pa, so its sort can change along the series. No rate can exceed the gas's collisions with a site. A star marks what is bound to the surface, and an amorphous face is one small patch, whose sites may not be typical. A product can fall back until its by-product leaves, or until a further step uses it up, which is assumed to take a second. An H atom that splits off an arriving molecule on a metal is assumed not to return. This method's transition states missed our check against measurements: r²SCAN+rVV10 put 18 of 19, mostly of small molecules on silicon and metals, lower against the gas than experiments do, and was off by 0.38 eV on average (76% of their mean size, or 3.7 decades in a rate at 250 °C), and rev-vdW-DF2 by 0.30 eV (59%). A second check judged r²SCAN+rVV10's mean errors by pass marks that we fixed beforehand. Its measurements are mostly of small molecules, and its desorptions mostly of weakly bound ones, near 200 K. The 55 free-energy barriers to desorption from metals were 22% off, mostly too high, which passes, but is no better than guessing one value for all (rev-vdW-DF2 was 30% off, mostly too low, and misses). Without Au and Ag r²SCAN+rVV10's error is 32%, which would miss. The 31 on bare oxides and graphite were 18% off, which passes (rev-vdW-DF2 was 29% off, and misses). The 20 prefactors of desorption were 1.5 decades off, mostly too high, which only just passes, but is no better than guessing one value for all. The 16 free-energy barriers to a first reaction on metals were 26% off, mostly too low, which misses (rev-vdW-DF2 was 26% off, mostly too low, and misses). The 14 free-energy barriers to a layer's decomposition on metals were 51% off, mostly too high, which misses, and is no better than guessing one value for all (rev-vdW-DF2 was 50% off, and misses). The worst was four times too high, in a perfect layer that left its fragments no free site, and 3 more layers gave no value. The 10 chances that a precursor reacts at a collision were 4.2 decades off, too high in 8, which misses, and is no better than guessing one value for all (rev-vdW-DF2 was 4.0 decades off, too high in 8, and misses). About half of those references are our estimates from the dose that saturates a face, whereas the calculation is for its best site. The 12 chances that H₂ or CH₄ reacts at a collision with a metal were 1.6 decades off, too high in 12, which passes (rev-vdW-DF2 was 1.0 decades off, too high in 10, and passes). The 43 full layers' densities were 27% off, which misses. On metals the outcome was right for 42 of 43 molecules that react on heating, and 18 of 27 that leave whole, which misses. Another 5 of its slowest cases hadn't ended. No rate was checked for a precursor of Mo, Ru or Hf, on a native oxide, or for any precursor on a layer. These are calculated steps on ideal slabs, and no forecast of whether or where a film grows, even where the methods agree. A rule that we built on such steps called 22 of 50 published cases of selective deposition rightly (44%), where always saying “no selectivity” gets 25."], "members": [{"member": "H₂ [hydrogen]", "note": "C₅H₁₃O₂Si* + H₂ → C₅H₁₄O₂Si + H*. The layer is crowded, in that its weakest molecule gains 0.3 eV less than a lone one in r²SCAN+rVV10. Any one molecule's loss can relieve that, so a fast loss may only thin the layer.", "r²SCAN+rVV10": 2.55, "rev-vdW-DF2": 2.5, "optB88-vdW": 2.57, "HSE06-D3(BJ)": 2.55, "ωB97M-V": 2.64}, {"member": "H₂O [water]", "note": "C₅H₁₃O₂Si* + H₂O → C₅H₁₄O₃Si + H*. The layer is crowded, in that its weakest molecule gains 0.3 eV less than a lone one in r²SCAN+rVV10. Any one molecule's loss can relieve that, so a fast loss may only thin the layer.", "r²SCAN+rVV10": 0.93, "rev-vdW-DF2": 0.95, "optB88-vdW": 0.96, "HSE06-D3(BJ)": 1.08, "ωB97M-V": 1.05}], "agreement": {"margin": 0.03, "all methods": {"on_each_member's_sign": {"agree": 2, "disagree": 0}, "on_each_pair's_order": {"agree": 1, "disagree": 0}}, "rev-vdW-DF2 against r²SCAN+rVV10": {"on_each_member's_sign": {"agree": 2, "disagree": 0}, "on_each_pair's_order": {"agree": 1, "disagree": 0}, "mean_difference": -0.015, "mean_absolute_difference_as_percent_of_the_mean_size": 2.0, "mean_absolute_difference_in_changes_between_members_as_percent_of_their_mean_size": 4.3}, "optB88-vdW against r²SCAN+rVV10": {"on_each_member's_sign": {"agree": 2, "disagree": 0}, "on_each_pair's_order": {"agree": 1, "disagree": 0}, "mean_difference": 0.025, "mean_absolute_difference_as_percent_of_the_mean_size": 1.4, "mean_absolute_difference_in_changes_between_members_as_percent_of_their_mean_size": 0.6}, "HSE06-D3(BJ) against r²SCAN+rVV10": {"on_each_member's_sign": {"agree": 2, "disagree": 0}, "on_each_pair's_order": {"agree": 1, "disagree": 0}, "mean_difference": 0.075, "mean_absolute_difference_as_percent_of_the_mean_size": 4.3, "mean_absolute_difference_in_changes_between_members_as_percent_of_their_mean_size": 9.3}, "ωB97M-V against r²SCAN+rVV10": {"on_each_member's_sign": {"agree": 2, "disagree": 0}, "on_each_pair's_order": {"agree": 1, "disagree": 0}, "mean_difference": 0.105, "mean_absolute_difference_as_percent_of_the_mean_size": 6.0, "mean_absolute_difference_in_changes_between_members_as_percent_of_their_mean_size": 1.9}}}, {"quantity": "the fastest reaction's effective free-energy barrier G at 250 °C and 10 Pa, in eV, such that its rate for a site is (kT/h) exp(−G/kT)", "methods_and_checks": ["Each member is the first loss from one small, full layer, of a molecule from its better-held half (or of the nearest pairs, for a disulfide). A molecule's going back as it came is left out of the losses by heat. Which sorts were searched depends on what lies near those molecules, such as a proton of the face's, so a difference between members may be their packings' doing. A lower path, or another reaction altogether, may exist. Plane-wave PAW DFT on slabs in the DFT code. Learned potentials proposed the structures, r²SCAN+rVV10 converged them, and any other method is a single point on those. Energies have no zero-point terms. The fastest of the searched reactions is taken for each member, by transition-state theory at 250 °C and 10 Pa, so its sort can change along the series. No rate can exceed the gas's collisions with a site. A star marks what is bound to the surface, and an amorphous face is one small patch, whose sites may not be typical. A product can fall back until its by-product leaves, or until a further step uses it up, which is assumed to take a second. An H atom that splits off an arriving molecule on a metal is assumed not to return. This method's transition states missed our check against measurements: r²SCAN+rVV10 put 18 of 19, mostly of small molecules on silicon and metals, lower against the gas than experiments do, and was off by 0.38 eV on average (76% of their mean size, or 3.7 decades in a rate at 250 °C), and rev-vdW-DF2 by 0.30 eV (59%). A second check judged r²SCAN+rVV10's mean errors by pass marks that we fixed beforehand. Its measurements are mostly of small molecules, and its desorptions mostly of weakly bound ones, near 200 K. The 55 free-energy barriers to desorption from metals were 22% off, mostly too high, which passes, but is no better than guessing one value for all (rev-vdW-DF2 was 30% off, mostly too low, and misses). Without Au and Ag r²SCAN+rVV10's error is 32%, which would miss. The 31 on bare oxides and graphite were 18% off, which passes (rev-vdW-DF2 was 29% off, and misses). The 20 prefactors of desorption were 1.5 decades off, mostly too high, which only just passes, but is no better than guessing one value for all. The 16 free-energy barriers to a first reaction on metals were 26% off, mostly too low, which misses (rev-vdW-DF2 was 26% off, mostly too low, and misses). The 14 free-energy barriers to a layer's decomposition on metals were 51% off, mostly too high, which misses, and is no better than guessing one value for all (rev-vdW-DF2 was 50% off, and misses). The worst was four times too high, in a perfect layer that left its fragments no free site, and 3 more layers gave no value. The 10 chances that a precursor reacts at a collision were 4.2 decades off, too high in 8, which misses, and is no better than guessing one value for all (rev-vdW-DF2 was 4.0 decades off, too high in 8, and misses). About half of those references are our estimates from the dose that saturates a face, whereas the calculation is for its best site. The 12 chances that H₂ or CH₄ reacts at a collision with a metal were 1.6 decades off, too high in 12, which passes (rev-vdW-DF2 was 1.0 decades off, too high in 10, and passes). The 43 full layers' densities were 27% off, which misses. On metals the outcome was right for 42 of 43 molecules that react on heating, and 18 of 27 that leave whole, which misses. Another 5 of its slowest cases hadn't ended. No rate was checked for a precursor of Mo, Ru or Hf, on a native oxide, or for any precursor on a layer. These are calculated steps on ideal slabs, and no forecast of whether or where a film grows, even where the methods agree. A rule that we built on such steps called 22 of 50 published cases of selective deposition rightly (44%), where always saying “no selectivity” gets 25."], "members": [{"member": "H₂ [hydrogen]", "note": "C₅H₁₃O₂Si* + H₂ → C₅H₁₄O₂Si + H*. In r²SCAN+rVV10 that rate is 10^-23.1 s⁻¹. The layer is crowded, in that its weakest molecule gains 0.3 eV less than a lone one in r²SCAN+rVV10. Any one molecule's loss can relieve that, so a fast loss may only thin the layer.", "r²SCAN+rVV10": 3.75, "rev-vdW-DF2": 3.7, "optB88-vdW": 3.77, "HSE06-D3(BJ)": 3.75, "ωB97M-V": 3.83}, {"member": "H₂O [water]", "note": "C₅H₁₃O₂Si* + H₂O → C₅H₁₄O₃Si + H*. In r²SCAN+rVV10 that rate is 10^-8.7 s⁻¹. The layer is crowded, in that its weakest molecule gains 0.3 eV less than a lone one in r²SCAN+rVV10. Any one molecule's loss can relieve that, so a fast loss may only thin the layer.", "r²SCAN+rVV10": 2.26, "rev-vdW-DF2": 2.28, "optB88-vdW": 2.29, "HSE06-D3(BJ)": 2.41, "ωB97M-V": 2.38}], "agreement": {"margin": 0.05, "all methods": {"on_each_member's_sign": {"agree": 2, "disagree": 0}, "on_each_pair's_order": {"agree": 1, "disagree": 0}}, "rev-vdW-DF2 against r²SCAN+rVV10": {"on_each_member's_sign": {"agree": 2, "disagree": 0}, "on_each_pair's_order": {"agree": 1, "disagree": 0}, "mean_difference": -0.015, "mean_absolute_difference_as_percent_of_the_mean_size": 1.2, "mean_absolute_difference_in_changes_between_members_as_percent_of_their_mean_size": 4.7}, "optB88-vdW against r²SCAN+rVV10": {"on_each_member's_sign": {"agree": 2, "disagree": 0}, "on_each_pair's_order": {"agree": 1, "disagree": 0}, "mean_difference": 0.025, "mean_absolute_difference_as_percent_of_the_mean_size": 0.8, "mean_absolute_difference_in_changes_between_members_as_percent_of_their_mean_size": 0.7}, "HSE06-D3(BJ) against r²SCAN+rVV10": {"on_each_member's_sign": {"agree": 2, "disagree": 0}, "on_each_pair's_order": {"agree": 1, "disagree": 0}, "mean_difference": 0.075, "mean_absolute_difference_as_percent_of_the_mean_size": 2.5, "mean_absolute_difference_in_changes_between_members_as_percent_of_their_mean_size": 10.1}, "ωB97M-V against r²SCAN+rVV10": {"on_each_member's_sign": {"agree": 2, "disagree": 0}, "on_each_pair's_order": {"agree": 1, "disagree": 0}, "mean_difference": 0.1, "mean_absolute_difference_as_percent_of_the_mean_size": 3.3, "mean_absolute_difference_in_changes_between_members_as_percent_of_their_mean_size": 2.7}}}]}